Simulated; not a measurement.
{"formula": "Pt3Bi2Sb", "space_group": "Cmcm", "property": "Mössbauer parameters", "of": {"nucleus": "121Sb"}, "method": {"name": "r²SCAN", "program": "dft", "known_error": "In our tests its isomer shifts missed 16 measured ones by 0.5 mm/s on average, and its quadrupole couplings missed 83 measured ones of various elements, three of them Sb's, by 10% in the median."}, "notes": ["The parameters are for atoms at rest. Velocities are for the γ ray of 37.13 keV. The coupling is eQVzz, for the ground level's tabulated quadrupole moment Q of −543 mb (Stone, IAEA, INDC(NDS)-0833, 2021).", "The isomer shift is against InSb, from the density at the nucleus by a straight line that is fitted to the measured shifts of 16 sites. In our tests that line put InSb itself at +0.47 mm/s, and not at zero. How well it ranks similar crystals hasn't been tested.", "Spin–orbit coupling is left out, which can move the gradients at and beside Pt, Bi and Sb. In our tests it moved some heavy elements' by next to nothing, and Bi's in Bi₂Se₃ by over half."], "caution": "Some of these results are doubtful; see the notes after them.", "values": {"sites": {"Sb": {"isomer_shift_mm_per_s": -0.31, "quadrupole_coupling_mm_per_s": -0.32}}}, "structure": {"cell": {"a": 12.968, "b": 7.449, "c": 5.534}, "sites": [["Pt", "4a", 0, 0, 0], ["Pt", "8e", 0.3477, 0, 0], ["Bi", "8g", 0.1711, 0.163, 0.25], ["Sb", "4c", 0, 0.6755, 0.25]], "relaxed_in": "r²SCAN", "starting_structure": "a calculated one from the Alexandria database"}, "ground_state": {"method": "r²SCAN", "program": "dft", "energy_above_hull_meV_per_atom": 0, "magnetic_order": "none"}, "notes_on_the_results": {"notes": ["At Sb, a coarser mesh of k-points changes the quadrupole coupling by 0.22 mm/s.", "So its gradient, in 10²¹ V/m², isn't given as a value: Vzz = +0.74 along a and η = 0.23.", "By Löwdin's projections, Sb's valence shell holds 1.73 s and 3.20 p electrons, of which the p orbital along the axis of Vzz holds 1.06 electrons, and the two across it 1.07 each on average. These counts move charge from anions to cations, so they compare only between sites with like neighbours, and to about 0.03 electron. In our tests an imbalance of under 0.2 electron followed the gradient poorly. In a few test crystals an s electron was worth about −19 mm/s of shift, and a p electron +1."]}, "run_times": {"this_property": ["r²SCAN single point with electric field gradients (12 atoms, 720 k-points): 19 s on 16 vCPUs (AMD EPYC).", "r²SCAN single point with electric field gradients (12 atoms, 320 k-points): 25 s on 4 vCPUs (AMD EPYC).", "r²SCAN single point (12 atoms, 320 k-points): 48 s on 4 vCPUs (AMD EPYC).", "Together these used 9.9 vCPU-minutes."]}}